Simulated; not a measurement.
{"formula": "Tl2TeBr6", "space_group": "P4/mnc", "property": "the gap in a hybrid whose exact exchange follows the crystal's screening at every distance", "method": {"name": "a range-separated dielectric-dependent hybrid, starting from the crystal as relaxed in r²SCAN+rVV10", "program": "dft", "run_in": "DD-RSH-CAM with spin–orbit coupling", "in_general": "DD-RSH-CAM (Chen et al., 2018, Phys. Rev. Materials 2, 073803) has full exact exchange at short range, and at long range a share 1/ε∞, by r²SCAN. Elements beyond Ni bring spin–orbit coupling, except beside some lanthanides. Zero-point motion is omitted. On 37 semiconductors without O or Cu, at measured cells, its mean error was 0.16 eV, and plain HSE06's 0.22. Many oxides' gaps are 0.5 to 1 eV too wide. The DFT code gives the permittivity, the screening and the levels. Our own scripts fit the range, and find the band edges, taking levels between the k-mesh's points from a like hybrid of shorter range."}, "structure": {"cell": {"a": 7.28, "c": 10.987}, "sites": [["Tl", "4d", 0, 0.5, 0.25], ["Te", "2a", 0, 0, 0], ["Br", "4e", 0, 0, 0.2476], ["Br", "8h", 0.2052, 0.3097, 0]], "relaxed_in": "r²SCAN+rVV10", "starting_structure": "a measured one from the Crystallography Open Database"}, "values": {"band_gap_by_DD-RSH-CAM_in_eV": 3.04, "excess_of_the_least_direct_gap_over_the_band_gap_by_DD-RSH-CAM_in_eV": 0.17, "electronic_permittivity_by_r²SCAN": 5.15, "inverse_range_of_the_screening_in_Å⁻¹": 1.16}, "notes_on_the_results": {"notes": ["The DFT code calculated the crystal as relaxed in r²SCAN+rVV10, with no atom moved, and made its orbitals self-consistent in the dielectric-dependent hybrid DD-RSH-CAM. Here its share of exact exchange falls from 100% at short range to 19.4% at long range, and the rest is PBE's. The share is half way down when two electrons are 0.41 Å apart.", "The share at long range is the inverse of the electronic permittivity, which by perturbation theory in r²SCAN is 5.15, the mean of the principal values 5.14, 5.14 and 5.16.", "The inverse range, μ = 1.16 Å⁻¹, is fitted to the screening, as calculated at 1292 wavevectors in the random-phase approximation on r²SCAN's bands.", "Band gap in DD-RSH-CAM, with spin–orbit coupling: 3.04 eV, indirect, from Γ to R. The least direct gap is 3.20 eV, at Γ. Without the coupling the band gap is 3.21 eV. The change that the coupling makes was found on a coarser k-mesh."]}, "run_times": {"this_calculation": ["r²SCAN DFPT permittivity and Born charges with their ground state (18 atoms, 36 k-points, further k-points of its own for the field's response): 39 s on 16 vCPUs (Intel Xeon).", "RPA@r²SCAN dielectric matrix at one q-point with its ground state (18 atoms, 2 k-points, 2,429 empty bands, 100 eV screening cutoff): 3.1 min on 16 vCPUs (Intel Xeon).", "DD-RSH-CAM single point (18 atoms, 32 k-points): 71 s on 32 vCPUs (AMD EPYC).", "DD-RSH-CAM single point (18 atoms, 8 k-points): 50 s on 16 vCPUs (Intel Xeon).", "DD-RSH-CAM's screened stand-in single point with band energies (18 atoms, 32 k-points, bands at 1 k-point): 1.9 min on 32 vCPUs (Intel Xeon).", "DD-RSH-CAM's screened stand-in single point with band energies (18 atoms, 8 k-points, bands at 4 k-points): 94 s on 16 vCPUs (Intel Xeon).", "r²SCAN+SOC single point with band energies (18 atoms, 18 k-points, with a search for the band edges over many further k-points): 24 s on 16 vCPUs (Intel Xeon).", "DD-RSH-CAM+SOC single point (18 atoms, 8 k-points): 7.4 min on 16 vCPUs (Intel Xeon).", "DD-RSH-CAM's screened stand-in+SOC single point with band energies (18 atoms, 8 k-points, bands at 1 k-point): 4.5 min on 32 vCPUs (Intel Xeon).", "Together these used 7.7 vCPU-hours."]}}